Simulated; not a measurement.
{"formula": "K2Zr(PO4)2", "space_group": "P-3", "property": "Bader charges", "method": {"name": "r²SCAN, with Bader's analysis of the density", "program": "our DFT code", "known_error": "In our tests on over 100 crystals, our DFT code's and VASP's mean charges of an element differed by 0.01 e in the median, and by about 0.3 e at most, in perchlorates, where our DFT code's match a calculation with all the electrons."}, "notes": ["Sites are numbered by element in the order of the structure's list, and are given only where an element's atoms differ by 0.05 e or more.", "A Bader charge is not an oxidation state: in a salt it's usually smaller, and in an alloy it also counts how the atoms share the space.", "Our own script averages the atoms' charges, and gives any maximum of the density on a bond between two like atoms of a non-metal or metalloid to those atoms.", "The remaining notes are on the crystal's structure and ground state.", "The gap in r²SCAN is typically 20 to 30% too narrow, by our tests."], "values": {"mean_charges_e": {"K": 0.89, "Zr": 2.81, "P": 3.88, "O": -1.54}, "charges_of_unlike_sites_e": {"O1": -1.59, "O2": -1.53}, "mean_basin_volumes_Å3": {"K": 20.4, "Zr": 10.0, "P": 2.8, "O": 17.1}}, "structure": {"cell": {"a": 5.177, "c": 9.034}, "sites": [["K", "2d", "1/3", "2/3", 0.3491], ["Zr", "1a", 0, 0, 0], ["P", "2d", "1/3", "2/3", 0.8058], ["O", "2d", "1/3", "2/3", 0.6386], ["O", "6g", 0.0873, 0.3614, 0.8652]], "relaxed_in": "r²SCAN", "starting_structure": "a calculated one from the Materials Project"}, "ground_state": {"method": "r²SCAN", "program": "our DFT code", "energy_above_hull_meV_per_atom": 0, "magnetic_order": "none"}, "notes_on_the_results": {"notes": ["The basins leave out 8% of the cell, where the density is under 0.001 electrons per bohr³."]}, "run_times": {"this_property": ["Our DFT code, r²SCAN single point with Bader charges (13 atoms, 196 k-points): 30 s on 4 vCPUs (Intel Xeon)."]}}